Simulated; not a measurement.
{"formula": "NbMnRuZn", "space_group": "F-43m", "property": "Mössbauer parameters", "of": {"nucleus": "99Ru"}, "method": {"name": "r²SCAN", "program": "dft", "known_error": "In our tests its isomer shifts missed 11 measured ones by 0.06 mm/s on average, of a range of 1.9."}, "notes": ["The parameters are for atoms at rest. Velocities are for the γ ray of 89.4 keV. The coupling is eQVzz, for the excited level's tabulated quadrupole moment Q of +231 mb (Stone, IAEA, INDC(NDS)-0833, 2021).", "The hyperfine field rests on the calculated magnetic order, leaves out its orbital and dipolar parts, which can be as large, and isn't given as a value. In our tests on two oxides, with parallel spins, it was 0.9 and 2.9 times the measured one.", "The isomer shift is against Ru metal, from the density at the nucleus by a straight line that is fitted to the measured shifts of 11 sites. Four of those are complex ions, which we calculated in salts of our own choice. We haven't compared this nucleus's calculated couplings with measured ones.", "The gradients are those of the magnetic state, whose order, uneven filling of the orbitals or slight distortion can give a site a gradient or an asymmetry that the structure's symmetry forbids.", "The remaining notes are on the crystal's structure and ground state.", "r²SCAN can give a metal moments that are too large, or that the real one lacks, and can choose the wrong order."], "caution": "The crystal's structure or ground state is in some doubt; see the notes after the results.", "values": {"sites": {"Ru": {"isomer_shift_mm_per_s": -0.15, "quadrupole_coupling_mm_per_s": -0.09, "Vzz_1e21_V_per_m2": -1.1, "asymmetry": 0, "Vzz_axis": "along ⟨111⟩ (along its bonds to Nb and Zn)", "contact_hyperfine_field_T": null}}}, "structure": {"cell": {"a": 6.158}, "sites": [["Nb", "4a", 0, 0, 0], ["Mn", "4c", 0.25, 0.25, 0.25], ["Ru", "4d", 0.75, 0.75, 0.75], ["Zn", "4b", 0.5, 0.5, 0.5]], "relaxed_in": "r²SCAN", "starting_structure": "a calculated one from the Open Quantum Materials Database"}, "ground_state": {"method": "r²SCAN", "program": "dft", "energy_above_hull_meV_per_atom": 51, "magnetic_order": "antiferromagnetic"}, "notes_on_the_results": {"notes": ["At Ru the calculation gives a contact hyperfine field of size 6.3 T.", "By Löwdin's projections, Ru's d orbitals hold 7.54 electrons, and dxy + dx²−y² − (dxz + dyz)/2 − dz² is −0.02, with z along the axis of Vzz. These counts move charge from anions to cations, so they compare only between sites with like neighbours, and to about 0.03 electron. A positive imbalance makes Vzz more positive, but uneven p orbitals, which aren't counted, often outweigh it.", "The structure's symmetry would allow no gradient at Ru, but the magnetic order, or a distortion too slight to be shown, breaks that symmetry.", "The remaining notes are on the crystal's structure and ground state.", "In its magnetic order, a distortion strains the crystal by up to 0.5% and shifts atoms by up to 0.02 Å, which is averaged out in the structure that is given."]}, "run_times": {"this_property": ["r²SCAN single point with electric field gradients, 2 runs (8 atoms, spin-polarised): 44 s (1,728 k-points) and 61 s (4,000 k-points) on 16 vCPUs.", "r²SCAN single point (8 atoms, 864 k-points, spin-polarised): 18 s on 16 vCPUs (AMD EPYC).", "Together these used 33 vCPU-minutes."]}}